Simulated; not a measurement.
{"formula": "SiC", "space_group": "P3m1", "property": "relaxed structure and formation energy", "method": {"name": "r²SCAN", "program": "our DFT code", "known_error": "On alloys and other crystals with few anions or none in our tests, it missed measured formation enthalpies by 0.05 eV per atom and volumes by 1.5% on average. Its competing phases and elements may have used any of our builds. Put on one zero, their energies agreed within 0.13 meV per atom in nine of ten, but about one magnetic run in fifty ended in another state."}, "notes": ["A learned potential took the relaxation's first steps, and DFT finished it. No distortion of lower symmetry was looked for, except any that an order of spins or orbitals brings, so the crystal may be unstable against one.", "The hull is built from a list of measured and predicted phases of these elements, in the same method. Most of those were relaxed by a learned potential and then loosely by DFT, which in a few left the potential's cell as it was.", "A label such as Si1 counts that element's sites, in the structure's order.", "The formation energy is relative to diamond Si and graphite.", "The list of phases keeps few compounds that are far from stable, so others may well be bound, and the lowest mixture would then be lower.", "The gap in r²SCAN is typically 20 to 30% too narrow, by our tests."], "caution": "Some of these results are doubtful; see the notes after them.", "structure": {"cell": {"a": 3.079, "c": 35.243}, "sites": [["Si", "1a", 0, 0, 0], ["Si", "1a", 0, 0, 0.143], ["Si", "1a", 0, 0, 0.3572], ["Si", "1a", 0, 0, 0.5714], ["Si", "1a", 0, 0, 0.7143], ["Si", "1b", "1/3", "2/3", 0.0715], ["Si", "1b", "1/3", "2/3", 0.2857], ["Si", "1b", "1/3", "2/3", 0.4286], ["Si", "1b", "1/3", "2/3", 0.6429], ["Si", "1b", "1/3", "2/3", 0.8572], ["Si", "1c", "2/3", "1/3", 0.2143], ["Si", "1c", "2/3", "1/3", 0.5], ["Si", "1c", "2/3", "1/3", 0.7857], ["Si", "1c", "2/3", "1/3", 0.9286], ["C", "1a", 0, 0, 0.0536], ["C", "1a", 0, 0, 0.1965], ["C", "1a", 0, 0, 0.4109], ["C", "1a", 0, 0, 0.6249], ["C", "1a", 0, 0, 0.7679], ["C", "1b", "1/3", "2/3", 0.1252], ["C", "1b", "1/3", "2/3", 0.3392], ["C", "1b", "1/3", "2/3", 0.4822], ["C", "1b", "1/3", "2/3", 0.6966], ["C", "1b", "1/3", "2/3", 0.9109], ["C", "1c", "2/3", "1/3", 0.2679], ["C", "1c", "2/3", "1/3", 0.5536], ["C", "1c", "2/3", "1/3", 0.8392], ["C", "1c", "2/3", "1/3", 0.9822]], "relaxed_in": "r²SCAN", "before_relaxation": {"source": "a measured one from the Crystallography Open Database", "space_group": "P3m1", "cell": {"a": 3.08, "c": 35.277}, "sites": [["Si", "1a", 0, 0, 0], ["Si", "1a", 0, 0, 0.1429], ["Si", "1a", 0, 0, 0.3571], ["Si", "1a", 0, 0, 0.5714], ["Si", "1a", 0, 0, 0.7143], ["Si", "1b", "1/3", "2/3", 0.0714], ["Si", "1b", "1/3", "2/3", 0.2857], ["Si", "1b", "1/3", "2/3", 0.4286], ["Si", "1b", "1/3", "2/3", 0.6428], ["Si", "1b", "1/3", "2/3", 0.8571], ["Si", "1c", "2/3", "1/3", 0.2143], ["Si", "1c", "2/3", "1/3", 0.5], ["Si", "1c", "2/3", "1/3", 0.7857], ["Si", "1c", "2/3", "1/3", 0.9286], ["C", "1a", 0, 0, 0.0536], ["C", "1a", 0, 0, 0.1964], ["C", "1a", 0, 0, 0.4107], ["C", "1a", 0, 0, 0.625], ["C", "1a", 0, 0, 0.7679], ["C", "1b", "1/3", "2/3", 0.125], ["C", "1b", "1/3", "2/3", 0.3393], ["C", "1b", "1/3", "2/3", 0.4821], ["C", "1b", "1/3", "2/3", 0.6964], ["C", "1b", "1/3", "2/3", 0.9107], ["C", "1c", "2/3", "1/3", 0.2679], ["C", "1c", "2/3", "1/3", 0.5536], ["C", "1c", "2/3", "1/3", 0.8393], ["C", "1c", "2/3", "1/3", 0.9821]]}}, "values": {"formation_energy_eV_per_atom": -0.3, "energy_above_hull_meV_per_atom": 0, "cohesive_energy_eV_per_atom": 6.44, "band_gap_eV": 2.17, "gap_is_direct": false, "least_direct_gap_eV": 3.33, "density_g_per_cm3": 3.22, "volume_Å3_per_atom": 10.33, "magnetic_order": "none", "dimensions_of_bonding": 3, "is_polar": true, "nearest_neighbours_Å": {"Si–C": 1.88}, "neighbours": {"Si1, Si2, Si3, Si4, Si5, Si6, Si7, Si8, Si9, Si10, Si11, Si12, Si13 and Si14": "4 C at 1.88 to 1.89 Å [SiC₄ tetrahedron]", "C1, C2, C3, C4, C5, C6, C7, C8, C9, C10, C11, C12, C13 and C14": "4 Si at 1.88 to 1.89 Å"}, "shortest_distances_of_other_pairs_Å": {"Si–Si": 3.08}, "lowest_mixture_of_other_formulas": [{"formula": "C", "share_of_atoms": 0.5}, {"formula": "Si", "share_of_atoms": 0.5}], "energy_above_that_mixture_meV_per_atom": -300}, "measured": ["Measured at an unlisted temperature: a = 3.080 Å and c = 35.277 Å (Yuasa et al., Journal of the Physical Society of Japan 21, 2084, 1966; COD 1541759). The relaxed volume is 0.2% smaller. In the measured cell, the relaxed fractional coordinates put every atom within 0.01 Å of its measured place.", "Measured on SiC (4H, P63mc): band gap 3.2 eV (indirect).", "Measured on SiC (4H, P63mc): band gap 3.26 eV (below 5 K).", "Measured on SiC (6H, P63mc): band gap 3.03 eV.", "Measured on SiC (zinc blende, F-43m): cohesive energy 1185 kJ/mol.", "Measured on SiC (phase not stated): cohesive energy 6.34 eV per atom (bulk 3D crystal).", "Measured on SiC (zincblende, F-43m): cohesive energy 6.15 eV per atom.", "Measured on SiC (phase not stated): density 3.21 g/cm³ (pore-free).", "Measured on SiC (6H, P63mc): density 3.211 g/cm³ (300 K).", "Measured on SiC (hexagonal, P63mc): density 3.21 g/cm³ (293 K).", "Measured on SiC (3C, F-43m): formation enthalpy -62.7 kJ/mol (298 K).", "Measured on SiC (cubic, beta, F-43m): formation enthalpy -65.3 kJ/mol, or -0.338 eV/atom (298.15 K).", "Measured on SiC (phase not stated): formation enthalpy -65.3 kJ/mol (298 K).", "Measured on SiC (cubic, F-43m): smallest direct gap 6.0 eV (300 K).", "Measured on SiC (3C, F-43m): smallest direct gap 6.0 eV (298 K).", "Measured: volume 10.35 Å³/atom (diffraction)."], "notes_on_the_results": {"notes": ["Through its 4 C, each Si shares corners with 12 Si (Si–C–Si 109 to 110°).", "Another structure of this formula, a measured one (COD 9010158) in space group P6_3mc, is level with the crystal, and has nearly the same volume.", "Another structure of this formula is level with the crystal within the error of its estimate. The estimate rests on a stored DFT result in VASP's r²SCAN, shifted by a fit to the scale of our DFT code's r²SCAN. Only the shift depends on a structure that a learned potential relaxed.", "No moments survive from a start with parallel spins.", "The band gap is indirect, from Γ to L. The least direct gap lies at M."]}, "run_times": {"relaxation_and_ground_state": ["Our DFT code, r²SCAN single point, 2 runs (28 atoms): 18 s (64 k-points, spin-polarised) and 19 s (144 k-points) on 4 vCPUs (AMD EPYC).", "Our DFT code, r²SCAN relaxation (28 atoms, 64 k-points, 5 steps): 6 s on 16 vCPUs (AMD EPYC).", "Our DFT code, r²SCAN single point with band energies, 2 runs (28 atoms, 64 k-points): 7 s (bands at 25 k-points) and 9 s (bands at 37 k-points) on 16 vCPUs (AMD EPYC).", "Together these used 8.3 vCPU-minutes."]}}